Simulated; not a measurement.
{"formula": "Pd7GeAs2", "space_group": "I4/mmm", "property": "optical response and colour of a metal", "method": {"name": "r²SCAN", "program": "dft", "known_error": "In our tests on 21 metals, its reflectance near 633 nm missed the measured one by 4 percentage points in the median, but by 19 to 28 in copper, TiN and AuAl₂, and in an earlier test by 38 in VN."}, "notes": ["The spectrum is that of independent particles, without local fields or spin–orbit coupling. The free electrons' damping isn't calculated, but taken as 0.1 eV. The transitions between bands are smeared by 0.1 eV, and their lifetimes, which would smooth peaks and dips, are left out.", "A reflectance is a flat surface's at normal incidence, and the colour is that of its mirror reflection in daylight. They and ε are means over polarisations. The film is free-standing and has that mean ε, and the sunlight is AM1.5G. The sphere is far smaller than the wavelength, and a value for a range is a mean over photon energy.", "The lowest plasmon is taken as the first energy at which ε₁ rises through zero with an ε₂ under 2, or under 5 if that zero is sharp."], "values": {"unscreened_plasma_energy_of_free_electrons_eV": 3.82, "least_unscreened_plasma_energy_over_polarisations_eV": 3.67, "polarisation_of_plasmon_and_onset": "none, as they are those of the mean ε", "lowest_plasmon_eV": null, "interband_onset_eV": null, "reflectance_percent": {"450 nm": 51, "550 nm": 60, "633 nm": 63, "650 nm": 63}, "permittivity_at_633_nm": {"ε1": -6.8, "ε2": 21}, "interband_ε2": {"0.5 eV": 78, "0.75 eV": 51, "1 eV": 55, "1.25 eV": 40, "1.5 eV": 26, "2 eV": 20, "3 eV": 11, "5 eV": 6.2}, "plasmonic_quality_−ε1/ε2_at_633_nm": 0.33, "colour_CIELAB": {"L*": 82, "a*": -1, "b*": 8, "C*": 8}, "sunlight_absorbed_by_an_opaque_piece_percent": 38, "daylight_through_a_10_nm_film_percent": 25, "width_of_hyperbolic_range_eV": 0.0, "absorption_of_a_small_sphere_in_water_um2_per_um3": {"400 to 700 nm": 18, "700 to 1350 nm": 4.3}, "mean_interband_ε2_from_800_to_2500_nm": 48}, "structure": {"cell": {"a": 3.949, "c": 20.459}, "sites": [["Pd", "2a", 0, 0, 0], ["Pd", "4d", 0, 0.5, 0.25], ["Pd", "8g", 0, 0.5, 0.0954], ["Ge", "2b", 0, 0, 0.5], ["As", "4e", 0, 0, 0.1704]], "relaxed_in": "r²SCAN", "starting_structure": "a calculated one from the Alexandria database"}, "ground_state": {"method": "r²SCAN", "program": "dft", "energy_above_hull_meV_per_atom": 63, "magnetic_order": "none"}, "notes_on_the_results": {"notes": ["The free electrons' plasma energy is 3.82 eV (3.9 across c and 3.7 along c). The mean ε₁ first rises through zero at 0.80 eV, but with an ε₂ of 52 that is too damped to count as a plasmon. The mean ε has no plasmon up to 24 eV.", "Up to 8 eV, the mean ε₂ of the transitions between bands has a local peak of 80 at 0.5 eV. It is already over 1 at 0.3 eV, the lowest energy that is looked at, so no onset is given.", "At 633 nm, by axis, ε is −3.5 + 23i across c and −14 + 15i along c. Depending on the polarisation, it reflects 59% across c and 70% along c, a contrast of 12 points by the unrounded values.", "The absorption of a small sphere of it in water has no strong, clear peak between 0.5 and 5 eV, but rises to 72 μm² per μm³ by 5 eV. The sphere's plasmon needs ε₁ near −3.5 and a small ε₂.", "From 5.84 eV to 7.28 eV, ε₁ is negative for one polarisation and positive for another, and that is the widest of several such stretches. But to count as hyperbolic it has to be larger in size than ε₂ in both, and no such range is 0.05 eV wide. Within that stretch it comes nearest at 6.32 eV, where ε is 0.47 + 5.1i across c and −0.56 + 4.6i along c."]}, "run_times": {"this_property": ["r²SCAN single point with independent-particle optics (10 atoms, 512 k-points, 172 bands, k·p interpolation between the k-points): 2.7 min on 4 vCPUs (Intel Xeon)."]}}